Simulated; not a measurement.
{"formula": "Na2CdZrS4", "space_group": "P2/m", "property": "Bader charges", "method": {"name": "r²SCAN, with Bader's analysis of the density", "program": "our DFT code", "known_error": "In our tests on over 100 crystals, our DFT code's and VASP's mean charges of an element differed by 0.01 e in the median, and by about 0.3 e at most, in perchlorates, where our DFT code's match a calculation with all the electrons."}, "notes": ["Sites are numbered by element in the order of the structure's list, and are given only where an element's atoms differ by 0.05 e or more.", "A Bader charge is not an oxidation state: in a salt it's usually smaller, and in an alloy it also counts how the atoms share the space.", "Our own script averages the atoms' charges, and gives any maximum of the density on a bond between two like atoms of a non-metal or metalloid to those atoms.", "The remaining notes are on the crystal's structure and ground state.", "The gap in r²SCAN is typically 20 to 30% too narrow, by our tests."], "values": {"mean_charges_e": {"Na": 0.86, "Cd": 1.02, "Zr": 2.24, "S": -1.25}, "charges_of_unlike_sites_e": {"S1": -1.21, "S2": -1.29}, "mean_basin_volumes_Å3": {"Na": 9.2, "Cd": 16.5, "Zr": 12.6, "S": 30.2}}, "structure": {"cell": {"a": 6.728, "b": 3.809, "c": 6.956, "beta": 109.37}, "sites": [["Na", "1a", 0, 0, 0], ["Na", "1e", 0.5, 0.5, 0], ["Cd", "1f", 0, 0.5, 0.5], ["Zr", "1g", 0.5, 0, 0.5], ["S", "2m", 0.2534, 0, 0.7166], ["S", "2n", 0.2773, 0.5, 0.2737]], "relaxed_in": "r²SCAN", "starting_structure": "a calculated one from the Alexandria database"}, "ground_state": {"method": "r²SCAN", "program": "our DFT code", "energy_above_hull_meV_per_atom": 44, "magnetic_order": "none"}, "run_times": {"this_property": ["Our DFT code, r²SCAN single point with Bader charges (8 atoms, 240 k-points): 7 s on 4 vCPUs (AMD EPYC)."]}}